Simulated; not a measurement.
{"formula": "C5H14AsNO4", "space_group": "P2_1", "property": "relaxed structure and formation energy", "method": {"name": "r²SCAN+rVV10", "program": "dft", "known_error": "On molecular and organic crystals with hydrogen in our tests, none with a Hubbard U, it put 14 formation energies 0.1 eV per atom below their measured enthalpies, and made volumes 5% too small, on average. Its competing phases and elements may have used any of our builds. Put on one zero, their energies agreed within 0.13 meV per atom in nine of ten, but about one magnetic run in fifty ended in another state."}, "notes": ["The hull is built from a list of measured and predicted phases of these elements, in the same method. Most of those were relaxed by a learned potential and then loosely by DFT, which in a few left the potential's cell as it was.", "The formation energy leaves out zero-point energy, which matters with so much hydrogen, and in our tests those of compounds rich in N–H bonds lay 0.06 to 0.19 eV per atom below their measured enthalpies.", "The cohesive energy is relative to free atoms, and not to free molecules.", "An organic compound can lie far above the hull and still keep, since its bonds change only over high barriers.", "The groups are judged by their atoms' distances, and leave out bonds to metals.", "A label such as C1 counts that element's sites, in the structure's order.", "Our list of phases has no other structure of this formula, so none was compared.", "In a crystal of molecules, the gap in r²SCAN+rVV10 was typically 35 to 45% narrower than by G₀W₀ in our tests."], "values": {"formation_energy_eV_per_atom": -0.512, "energy_above_hull_meV_per_atom": 100, "cohesive_energy_eV_per_atom": 4.13, "band_gap_eV": 5.35, "gap_is_direct": true, "least_direct_gap_eV": 5.35, "density_g_per_cm3": 1.81, "volume_Å3_per_atom": 8.32, "magnetic_order": "none", "covalent_groups_of_non_metals_per_formula_unit": {"C5H12N": 1, "H2AsO4": 1}, "dimensions_of_bonding": 0, "is_polar": true, "nearest_neighbours_Å": {"H–O": 1.01, "H–N": 1.04, "C–H": 1.09, "As–O": 1.65}, "neighbours": {"C1, C3 and C4": "2 H at 1.09 to 1.10 Å (106 to 107° apart) and 2 C at 1.52 to 1.53 Å (C–C–C 111°)", "C2 and C5": "2 H at 1.09 Å (108 to 109° apart), 1 N at 1.49 Å and 1 C at 1.52 Å (N–C–C 109°)", "H1, H3, H5, H6, H7, H8, H9, H11, H13 and H14": "1 C at 1.09 to 1.10 Å", "H2 and H4": "1 N at 1.04 to 1.05 Å, facing 1 O at 1.69 to 1.70 Å (N–H···O 159 to 174°)", "H10 and H12": "1 O at 1.01 Å, facing 1 O at 1.56 to 1.59 Å (O–H···O 176 to 178°)", "As": "4 O at 1.65 to 1.73 Å [AsO₄ tetrahedron, angles 103 to 115°]", "O1": "1 As at 1.65 Å", "O2 and O3": "1 H at 1.01 Å and 1 As at 1.72 to 1.73 Å", "O4": "2 H at 1.56 and 1.59 Å (bonded to other atoms) and 1 As at 1.67 Å", "N": "2 H at 1.04 and 1.05 Å (106° apart) and 2 C at 1.49 Å (C–N–C 112°)"}, "lowest_mixture_of_other_formulas": [{"formula": "H2O", "space_group": "R-3", "share_of_atoms": 0.36, "formation_energy_eV_per_atom": -1.067, "structure_is_from": "the Materials Project"}, {"formula": "NH3·H2O", "space_group": "Pbca", "share_of_atoms": 0.28, "formation_energy_eV_per_atom": -0.675}, {"formula": "C", "share_of_atoms": 0.17}, {"formula": "CH4", "space_group": "I-43m", "share_of_atoms": 0.15, "formation_energy_eV_per_atom": -0.258, "structure_is_from": "the Materials Project"}, {"formula": "As", "share_of_atoms": 0.04}], "energy_above_that_mixture_meV_per_atom": 100}, "measured": ["Measured at an unlisted temperature: a = 8.659 Å, b = 6.323 Å, c = 8.909 Å and β = 112.68° (Lee and Harrison, Acta Crystallographica E, 2003; COD 2202766). The relaxed volume is 7.6% smaller. In the measured cell, the relaxed fractional coordinates put every atom but H within 0.22 Å of its measured place, and every H within 0.43 Å. A measured place of H is often rough, above all where it was found with X-rays, which hardly see H and put it too near the atom that it is bonded to.", "Measured: volume 9.00 Å³/atom (293 K, diffraction)."], "structure": {"cell": {"a": 8.544, "b": 6.084, "c": 8.777, "beta": 114.24}, "sites": [["C", "2a", 0.1389, 0, 0.471], ["C", "2a", 0.1586, 0.2001, 0.3768], ["C", "2a", 0.2769, 0.7684, 0.3223], ["C", "2a", 0.2759, 0.8272, 0.491], ["C", "2a", 0.2935, 0.9727, 0.2306], ["H", "2a", 0.0108, 0.9296, 0.4025], ["H", "2a", 0.0358, 0.0484, 0.1448], ["H", "2a", 0.0556, 0.3185, 0.3527], ["H", "2a", 0.157, 0.2593, 0.1363], ["H", "2a", 0.1469, 0.0533, 0.5928], ["H", "2a", 0.1574, 0.684, 0.244], ["H", "2a", 0.2819, 0.2815, 0.4453], ["H", "2a", 0.2546, 0.6809, 0.5521], ["H", "2a", 0.2827, 0.9359, 0.1052], ["H", "2a", 0.3546, 0.8436, 0.8688], ["H", "2a", 0.3823, 0.6569, 0.3364], ["H", "2a", 0.4089, 0.2202, 0.8228], ["H", "2a", 0.4017, 0.8924, 0.5747], ["H", "2a", 0.4153, 0.0574, 0.2986], ["As", "2a", 0.3087, 0.4933, 0.9366], ["O", "2a", 0.14, 0.3951, 0.9613], ["O", "2a", 0.2502, 0.7537, 0.8561], ["O", "2a", 0.3417, 0.3596, 0.7781], ["O", "2a", 0.4913, 0.4965, 0.1097], ["N", "2a", 0.1528, 0.1292, 0.2123]], "relaxed_in": "r²SCAN+rVV10", "before_relaxation": {"source": "a measured one from the Crystallography Open Database", "space_group": "P2_1", "cell": {"a": 8.659, "b": 6.323, "c": 8.909, "beta": 112.68}, "sites": [["C", "2a", 0.14, 0, 0.4599], ["C", "2a", 0.1489, 0.1877, 0.3589], ["C", "2a", 0.2744, 0.7765, 0.3131], ["C", "2a", 0.2768, 0.841, 0.4785], ["C", "2a", 0.2827, 0.9685, 0.2147], ["H", "2a", 0.0319, 0.932, 0.4086], ["H", "2a", 0.0451, 0.0485, 0.1452], ["H", "2a", 0.0557, 0.282, 0.3435], ["H", "2a", 0.148, 0.2276, 0.1391], ["H", "2a", 0.1503, 0.0484, 0.5666], ["H", "2a", 0.1727, 0.6979, 0.2542], ["H", "2a", 0.2519, 0.2651, 0.4151], ["H", "2a", 0.2611, 0.717, 0.5351], ["H", "2a", 0.2749, 0.9245, 0.1077], ["H", "2a", 0.352, 0.7906, 0.8671], ["H", "2a", 0.3689, 0.6847, 0.328], ["H", "2a", 0.3704, 0.188, 0.8375], ["H", "2a", 0.3847, 0.9023, 0.5433], ["H", "2a", 0.3888, 0.0404, 0.2684], ["As", "2a", 0.3139, 0.4738, 0.9372], ["O", "2a", 0.1481, 0.3949, 0.9688], ["O", "2a", 0.2634, 0.7183, 0.85], ["O", "2a", 0.3412, 0.3304, 0.7858], ["O", "2a", 0.4918, 0.4795, 0.1005], ["N", "2a", 0.1431, 0.1147, 0.1985]]}}, "notes_on_the_results": {"notes": ["DFT reaches this structure both by itself and after a learned potential has taken the relaxation's first steps. No distortion of lower symmetry was looked for, except any that an order of spins or orbitals brings, so the crystal may be unstable against one.", "Its volume ends 8% smaller than in the measured structure from which it began. The calculation leaves out thermal and zero-point expansion.", "The strongest bonds, judged by their lengths, form separate C₅H₁₂N and H₂AsO₄ groups, and the shortest contact between those is H–O at 1.56 Å. That joins two of one kind of part, and not parts of different kinds. Between atoms other than H it is O–O at 2.57 Å.", "The formation energy is relative to graphite, H₂ molecules, grey As, O₂ molecules and N₂ molecules.", "The relaxed crystal is itself among the listed phases, and the Materials Project or the COD lists a sample in its space group.", "No moments survive from a start with parallel spins.", "The band gap is direct, at Γ."]}, "run_times": {"relaxation_and_ground_state": ["The learned potential PET-MAD, first guess at the structure, which DFT may not use (50 atoms): 23 s on 4 vCPUs (Intel Xeon).", "r²SCAN+rVV10 single point, 2 runs (50 atoms, 24 k-points, spin-polarised): 11 to 19 s each on 16 vCPUs (AMD EPYC).", "r²SCAN+rVV10 relaxation, 4 runs (50 atoms): from 15 s (24 k-points, 6 steps) to 53 s (24 k-points, 12 steps) on 16 vCPUs (AMD EPYC), summing to 1.8 min.", "r²SCAN+rVV10 single point with band energies, 2 runs (50 atoms, 24 k-points): 8 s (bands at 5 k-points) and 26 s (bands at 70 k-points) on 16 vCPUs (AMD EPYC).", "Together these used 47 vCPU-minutes."]}}